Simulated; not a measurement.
{"formula": "Mg4HfPt5", "space_group": "P4/mmm", "property": "plasma frequency and Fermi velocity", "method": {"name": "r²SCAN", "program": "The DFT code and BoltzTraP2 26.3.1", "known_error": "In our tests on 28 metals, its plasma frequencies missed the measured ones by 13% in the median and were mostly too high, most of all in the magnets Fe and FeSn, at 1.7 and 2.6 times the measured."}, "notes": ["BoltzTraP2 interpolated the bands from 5766 irreducible k-points. The sums over the Fermi surface are at 300 K, without spin–orbit coupling. The plasma frequency is Drude's, unscreened. All electrons are taken to have one mean free path λ, which isn't calculated. Correlations that make electrons heavier are left out."], "caution": "The crystal's structure or ground state is in some doubt; see the notes after the results.", "structure": {"cell": {"a": 3.161, "c": 16.139}, "sites": [["Mg", "2g", 0, 0, 0.2107], ["Mg", "2g", 0, 0, 0.4036], ["Hf", "1a", 0, 0, 0], ["Pt", "1d", 0.5, 0.5, 0.5], ["Pt", "2h", 0.5, 0.5, 0.106], ["Pt", "2h", 0.5, 0.5, 0.3072]], "relaxed_in": "r²SCAN", "starting_structure": "a calculated one from the Alexandria database"}, "values": {"plasma_frequency_eV": 5.93, "rms_fermi_velocity_1e5_m_per_s": 7.41, "resistivity_times_mean_free_path_1e-16_ohm_m2": 11.1, "lowest_plasma_frequency_eV": 5.7, "highest_plasma_frequency_eV": 6.04, "resistivity_times_mean_free_path_along_best_axis_1e-16_ohm_m2": 10.1, "resistivity_times_mean_free_path_along_worst_axis_1e-16_ohm_m2": 14.1}, "ground_state": {"method": "r²SCAN", "program": "dft", "energy_above_hull_meV_per_atom": 48, "magnetic_order": "none"}, "notes_on_the_results": {"notes": ["The plasma frequency is 6.04 eV in the ab plane and 5.70 along c, with a root mean square of 5.93. On their own k-mesh, these sums have 0.40 states per eV and atom at the Fermi level.", "The resistivity times λ is 10.1 × 10⁻¹⁶ Ω m² in the ab plane and 14.1 along c, with a harmonic mean of 11.1.", "The remaining notes are on the crystal's structure and ground state.", "Started from a learned potential's guess instead, DFT relaxes the crystal into another form, with space group P4/mmm and 16.23 Å³ per atom, which is 12 meV per atom lower, and which the energy above the hull doesn't count."]}, "run_times": {"this_property": ["r²SCAN single point with band energies (10 atoms, 324 k-points, bands at 63 k-points): 20 s on 4 vCPUs (AMD EPYC).", "r²SCAN single point with band energies, 16 runs (10 atoms, 324 k-points): from 11 s (bands at 144 k-points) to 87 s (bands at 1,040 k-points) on 16 vCPUs (AMD EPYC), summing to 6.5 min.", "BoltzTraP2, band interpolation and Boltzmann transport, 5 runs (10 atoms): from 15 s (8 bands, 144 irreducible k-points) to 54 s (9 bands, 2,079 irreducible k-points) on 4 vCPUs (AMD EPYC), summing to 2.2 min.", "BoltzTraP2, band interpolation and Boltzmann transport (10 atoms, 9 bands, 5,766 irreducible k-points): 3.9 min on 32 vCPUs (AMD EPYC).", "Together these used 4.0 vCPU-hours."]}}